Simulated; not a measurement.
{"conductor": "PtSi (MnP type)", "space_group": "Pnma (62)", "shape": "a free-standing wire along [100]", "atoms_in_the_bare_cut's_repeat": "Pt20Si20", "nominal_diameter_nm_at_r²SCAN's_lattice": 1.17, "series": ["The wires of PtSi (MnP type) along [100]", "Conductors' bare wires of about 1.25 nm in diameter"], "about": "The ballistic conductance counts the channels that are open along the current, with the atoms at rest. It's the most that this perfect periodic structure could pass, with ideal contacts, and isn't a resistivity: a real line conducts far less once it's longer than a mean free path, and roughness can scatter its surface's states most.", "method": "Plane-wave PAW DFT in VASP, in r²SCAN, PBEsol, RPBE and PBEsol+SOC, at 450 eV, with the datasets Si and Pt, about 11 Å of vacuum and no dipole correction. The structure is r²SCAN's, and in PBEsol and RPBE it's scaled evenly to that method's own bulk volume, without being relaxed again. PBEsol+SOC adds spin–orbit coupling to PBEsol's converged potential, without further self-consistency. The self-consistent run, which gives the work function, has a Gaussian smearing of 0.06 eV, and k-points that span 60 Å or more. In its fixed potential we took the bands and their slopes at 36 k-points in r²SCAN, on a mesh that is 3 times as fine near the Fermi level. Our own script then continued each level linearly across its cell of that mesh, found the chemical potential at 300 K, and averaged the number of open channels over the electrons' energies. The bulk's values are calculated likewise, along the same direction. The nominal diameter and cross-section are those of a cylinder that holds the conductor's atoms at the bulk's mean volume for an atom. The excess energy is at 0 K, over as much of the bulk crystal as its atoms make. 1 fΩ m² is 10⁻¹⁵ Ω m², and one quantum is 77.5 µS.", "structure_found_by": "Of the round cuts of about this diameter through the crystal, we took the one that breaks the fewest bonds for its girth and keeps near the formula, by a count of bonds and not by DFT. It keeps r²SCAN's bulk lattice along its axis, in the shortest repeat. PBEsol relaxed all its atoms, both as cut and from a shaken start with no symmetry. The shaken one ended no lower, to within 11 meV, so r²SCAN then relaxed the other. Longer repeats and other packings weren't searched, so it needn't be the lowest form, and a real wire might reconstruct or break up. r²SCAN's relaxation has 0.1 eV of smearing, and k-points that span 80 Å or more. With those it also tried a start with parallel moments and one with mixed signs. No moment of 0.1 μB stayed that lowers the cell by 3 meV, so the final runs start with no spin.", "tests": "Our sums gave free electrons' exact conductance within 1% in one, two and three dimensions, but they can miscount at a node or a small gap, usually upwards, unless the mesh there is very fine. Several metals' bulk conductances are within about 1% of those that a second code, our DFT code, gave by another method, and CoSi's and CuAl2's within 3%. A finer mesh moved most tested bulks' by at most about 1%. In six wires, of Cu, Ru, Mo, NiAl, CoSi and NbAs, a cutoff of 600 eV, 5 Å more vacuum or denser k-points in the self-consistent run moved r²SCAN's conductance by at most 1.3%, its excess energy by 0.2% and its work function by 0.09 eV (2%). Two other settings matter more. ", "lab_check": "The conductance hasn't been checked against measurements. The work functions missed our check, on 24 clean faces of ten elements, in films of 1.5 nm or more, against Derry, Kern and Worth's recommended values (as arXiv:1902.07811 quotes them). On average r²SCAN's were 0.28 eV (5.9%) off, PBEsol's 0.20 eV (4.2%) and RPBE's 0.41 eV (8.7%), mostly too low, where our mark was 5%. Their changes between faces were 38 to 43% off, against a mark of 35%, though about 89% had the right sign.", "doubts": ["Some of these results are doubtful; see the notes after them."], "results": {"r²SCAN": {"ballistic_conductance_along": {"[100]": {"in_quanta_of_2e2_over_h": 4.8, "per_area_of_the_cross_section_per_fOhm_m2": 0.346, "the_bulk's_per_fOhm_m2": 0.456, "over_the_bulk's": 0.758, "quanta_with_the_chemical_potential_shifted_by_eV": {"-0.2": 4.92, "-0.1": 3.75, "+0.1": 5.01, "+0.2": 4.11}, "conductivity_over_the_bulk's_if_all_states_had_one_lifetime": 0.319}}, "density_of_states_at_the_chemical_potential_per_eV_and_atom_of_the_conductor": 0.356, "the_bulk's_density_of_states": 0.222, "work_function_eV": 4.73, "excess_energy_eV_per_atom": 0.47, "excess_energy_per_nominal_surface_J_m2": 1.46}, "PBEsol": {"lengths_scaled_by": 0.9954, "ballistic_conductance_along": {"[100]": {"in_quanta_of_2e2_over_h": 4.78, "per_area_of_the_cross_section_per_fOhm_m2": 0.348, "the_bulk's_per_fOhm_m2": 0.45, "over_the_bulk's": 0.772, "quanta_with_the_chemical_potential_shifted_by_eV": {"-0.2": 4.82, "-0.1": 3.82, "+0.1": 5.09, "+0.2": 4.13}, "conductivity_over_the_bulk's_if_all_states_had_one_lifetime": 0.316}}, "density_of_states_at_the_chemical_potential_per_eV_and_atom_of_the_conductor": 0.388, "the_bulk's_density_of_states": 0.233, "work_function_eV": 4.72, "excess_energy_eV_per_atom": 0.514, "excess_energy_per_nominal_surface_J_m2": 1.61}, "RPBE": {"lengths_scaled_by": 1.0107, "ballistic_conductance_along": {"[100]": {"in_quanta_of_2e2_over_h": 4.81, "per_area_of_the_cross_section_per_fOhm_m2": 0.339, "the_bulk's_per_fOhm_m2": 0.434, "over_the_bulk's": 0.782, "quanta_with_the_chemical_potential_shifted_by_eV": {"-0.2": 5.01, "-0.1": 4.22, "+0.1": 5.19, "+0.2": 4.15}, "conductivity_over_the_bulk's_if_all_states_had_one_lifetime": 0.344}}, "density_of_states_at_the_chemical_potential_per_eV_and_atom_of_the_conductor": 0.372, "the_bulk's_density_of_states": 0.243, "work_function_eV": 4.6, "excess_energy_eV_per_atom": 0.369, "excess_energy_per_nominal_surface_J_m2": 1.12}, "PBEsol+SOC": {"lengths_scaled_by": 0.9954, "ballistic_conductance_along": {"[100]": {"in_quanta_of_2e2_over_h": 4.4, "per_area_of_the_cross_section_per_fOhm_m2": 0.32, "the_bulk's_per_fOhm_m2": 0.451, "over_the_bulk's": 0.71, "quanta_with_the_chemical_potential_shifted_by_eV": {"-0.2": 4.55, "-0.1": 3.77, "+0.1": 4.15, "+0.2": 3.96}, "conductivity_over_the_bulk's_if_all_states_had_one_lifetime": 0.263}}, "density_of_states_at_the_chemical_potential_per_eV_and_atom_of_the_conductor": 0.42, "the_bulk's_density_of_states": 0.242}}, "agreement_on_the_conductance_per_area": {"[100]": {"range_across_methods_as_percent_of_their_mean": 8, "it_is": "below the bulk's in every method"}}, "inside_the_wire": {"about": "In r²SCAN. The shares of the conductance along [100] weigh each state by its projections on the atoms' spheres, which favour d orbitals.", "a_bond_joins_atoms_of_the_ideal_cut_within_A": 2.9, "percent_of_the_bulk's_bonds_lost": 18, "mean_change_in_a_bond's_length_percent": -0.6, "widest_distance_across_between_nuclei_A": 11.0, "percent_of_atoms_that_lost_a_bond": 55, "percent_of_the_conductance_on_those": 58}, "structure_in_r²SCAN": {"repeat_A": [[5.6158, 0.0, 0.0]], "currents'_directions": {"[100]": [1.0, 0.0, 0.0]}, "atoms_A": [["Si", 3.964, 6.628, 9.112], ["Si", 1.651, 4.572, 10.286], ["Pt", -0.052, 6.611, 10.882], ["Pt", 0.052, 4.589, 8.517], ["Pt", 2.869, 4.847, 7.982], ["Pt", 2.747, 6.353, 11.417], ["Si", 4.727, 4.842, 12.218], ["Si", 0.889, 6.358, 7.181], ["Si", 3.718, 2.941, 9.288], ["Si", 1.898, 8.259, 10.111], ["Pt", -0.165, 2.92, 10.972], ["Pt", 0.165, 8.28, 8.427], ["Pt", 2.62, 2.621, 11.55], ["Pt", 2.996, 8.579, 7.849], ["Si", 1.789, 6.39, 13.668], ["Si", 3.827, 4.81, 5.731], ["Si", 4.68, 8.315, 12.394], ["Si", 0.936, 2.885, 7.005], ["Pt", 2.607, 6.878, 5.602], ["Pt", 3.009, 4.322, 13.797], ["Si", 0.975, 3.0, 13.322], ["Si", 4.641, 8.2, 6.077], ["Si", 4.019, 10.014, 9.427], ["Si", 1.596, 1.186, 9.972], ["Pt", 0.22, 9.745, 10.971], ["Pt", -0.22, 1.455, 8.428], ["Pt", 3.003, 9.766, 11.556], ["Pt", 2.613, 1.434, 7.843], ["Pt", 0.114, 4.977, 14.37], ["Pt", -0.114, 6.223, 5.029], ["Pt", 2.63, 2.876, 5.348], ["Pt", 2.986, 8.324, 14.05], ["Si", 4.34, 2.239, 13.191], ["Si", 1.276, 8.961, 6.208], ["Pt", 0.151, 7.91, 14.4], ["Pt", -0.151, 3.29, 4.999], ["Si", 3.938, 6.362, 15.156], ["Si", 1.678, 4.838, 4.243], ["Si", 1.201, 9.746, 13.205], ["Si", 4.414, 1.454, 6.194]]}, "notes_on_the_results": {"doubts": ["An atom moved by 1.6 Å from the ideal cut, so this has partly rebuilt itself, and may no longer have the named faces or the crystal's packing."]}, "run_times": ["r²SCAN relaxation of a bulk crystal, in VASP, 2 runs (8 atoms): 146 to 396 s each on 16 vCPUs (AMD EPYC).", "r²SCAN bands of a bulk crystal, in VASP (8 atoms): 696 s on 32 vCPUs (AMD EPYC).", "PBEsol relaxation of a bulk crystal, in VASP, 2 runs (8 atoms): 35 to 185 s each on 16 vCPUs (Intel Xeon).", "PBEsol bands of a bulk crystal, in VASP (8 atoms): 383 s on 32 vCPUs (Intel Xeon).", "RPBE relaxation of a bulk crystal, in VASP, 2 runs (8 atoms): 37 to 181 s each on 16 vCPUs (AMD EPYC, Intel Xeon).", "RPBE bands of a bulk crystal, in VASP (8 atoms): 431 s on 32 vCPUs (AMD EPYC).", "PBEsol bands with spin–orbit coupling of a bulk crystal, in VASP (8 atoms): 1,578 s on 32 vCPUs (AMD EPYC).", "PBEsol relaxation of a wire, in VASP, which ended unfinished, 4 runs (40 atoms): 2,281 to 2,988 s each on 32 vCPUs (AMD EPYC, Intel Xeon).", "PBEsol relaxation of a wire, in VASP, 2 runs (40 atoms): 1,662 to 2,225 s each on 32 vCPUs (AMD EPYC, Intel Xeon).", "r²SCAN relaxation of a wire, in VASP (40 atoms): 4,632 s on 32 vCPUs (Intel Xeon).", "r²SCAN single point of a wire, in VASP, 2 runs (40 atoms): 1,849 to 3,518 s each on 32 vCPUs (AMD EPYC, Intel Xeon).", "r²SCAN bands of a wire, in VASP (40 atoms): 3,277 s on 32 vCPUs (AMD EPYC).", "r²SCAN single point of a bulk crystal, in VASP (8 atoms): 249 s on 16 vCPUs (AMD EPYC).", "PBEsol bands of a wire, in VASP (40 atoms): 2,875 s on 32 vCPUs (Intel Xeon).", "PBEsol single point of a bulk crystal, in VASP (8 atoms): 120 s on 16 vCPUs (AMD EPYC).", "RPBE bands of a wire, in VASP (40 atoms): 1,839 s on 32 vCPUs (Intel Xeon).", "RPBE single point of a bulk crystal, in VASP (8 atoms): 111 s on 16 vCPUs (AMD EPYC).", "PBEsol bands with spin–orbit coupling of a wire, in VASP (40 atoms): 6,255 s on 32 vCPUs (Intel Xeon)."]}